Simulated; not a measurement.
{"formula": "Ni3Pt2", "space_group": "I4/mmm", "property": "magnetocrystalline anisotropy and orbital moments", "method": {"name": "r²SCAN with spin–orbit coupling, in the projected form, by second variation, summed by tetrahedra", "program": "dft", "known_error": "On 20 ferromagnetic metals in our tests, given their measured structures and orders, it had the measured easy direction for 16 and the anisotropy constant within a factor of two for 10, but another order can reverse its sign. r²SCAN has no unique form for spins that can tilt. On 60 random magnets with small cells, in the DFT code but with smearing, older PAW data and coarser k-meshes, the spin–orbit part in its multicollinear form, which we trust less, differed from the projected form's by a median of 21%, and had the other sign for 6. In the projected form, second variation came within 10% of self-consistent runs for 56 of the 58 of those that had both."}, "notes": ["The anisotropy field is 2K/M, the magnetic hardness is √(K/μ₀M²), and the bound on the energy product is for a coercivity as large as that field.", "With so heavy an element, second variation can be a third off a self-consistent result.", "The anisotropy is for 0 K, and includes the dipolar energy. We haven't tested the orbital moments against measurements.", "An element's sites are numbered as they come in the structure.", "The remaining notes are on the crystal's structure and ground state.", "r²SCAN can give a metal moments that are too large, or that the real one lacks, and can choose the wrong order."], "caution": "The crystal's structure or ground state is in some doubt; see the notes after the results.", "values": {"anisotropy_constant_MJ_per_m3": 1.75, "anisotropy_energy_meV_per_magnetic_atom": 0.23, "easy_axis": "c", "direction_is_clear_of_the_k_point_error": true, "anisotropy_field_T": 7.9, "magnetic_hardness_parameter": 2.67, "bound_on_the_energy_product_kJ_per_m3": 61, "spin_magnetisation_T": 0.55, "orbital_moments_μB": {"spins along c": {"Ni1": 0.059, "Ni2": 0.044, "Pt": 0.059}, "spins along a": {"Ni1": 0.056, "Ni2": 0.035, "Pt": 0.077}}}, "structure": {"cell": {"a": 2.685, "c": 17.494}, "sites": [["Ni", "2a", 0, 0, 0], ["Ni", "4e", 0, 0, 0.4118], ["Pt", "4e", 0, 0, 0.1896]], "relaxed_in": "r²SCAN", "starting_structure": "a calculated one from the Alexandria database"}, "ground_state": {"method": "r²SCAN", "program": "dft", "energy_above_hull_meV_per_atom": 92, "magnetic_order": "ferromagnetic"}, "notes_on_the_results": {"notes": ["Spin–orbit coupling is added to the collinear state by second variation. In r²SCAN the spin moments within atomic spheres are Ni1 0.89, Ni2 0.88, Pt 0.29 μB.", "The easy axis is c. Spins at right angles to it, along a, cost 0.230 meV per magnetic atom more, so K = 1.75 MJ/m³, to within about 0.43 from the k-points and how they are summed.", "In meV per magnetic atom, the energy along a less that along c is made of +0.204 from spin–orbit coupling in second variation with smearing, +0.029 from removing the smearing and −0.004 from the dipolar fields between the atoms (without a sample's shape). Half the change in each element's spin–orbit energy is Ni −0.172, Pt +0.248. That splits what two elements cause together equally between them, and would add up to the first part if second order were exact. Here the shares add up to +0.075, which is far from it, so they are at best a rough guide to which element causes the anisotropy.", "Orbital moments are means over a site's atoms, projected on orthogonalised (Löwdin) atomic orbitals, in second variation, and positive where parallel to the atom's spin.", "The dipolar part is summed over the spin density of the run without spin–orbit coupling. It leaves out each atom's field on itself, taking an atom to be all the points that lie nearest to it. With touching spheres as the atoms, it would be −0.003 meV per magnetic atom, in place of −0.004.", "In its projected form, r²SCAN sees the spin density only along the direction that is being tested, so a tilt of the spins away from that direction has no exchange field.", "By the DFT code's own check, second variation's spin–orbit part may be off even in sign, through terms of higher order in the coupling or too coarse a k-mesh.", "The finest k-mesh has 18,225 points. The directions' energies are summed on it by tetrahedra, which have no smearing but converge more slowly with the k-mesh. The density, the spin and orbital moments and the elements' shares have a Gaussian smearing of 0.1 eV. The PAW data and the cutoff, of 627 eV, are the defaults of the DFT code.", "The remaining notes are on the crystal's structure and ground state.", "Another structure of this formula, one from Alexandria in space group P-1, lies 53 meV per atom below the crystal."]}, "run_times": {"this_property": ["r²SCAN single point (5 atoms, 675 k-points, spin-polarised): 13 s on 4 vCPUs (Intel Xeon).", "NumPy and SciPy, dipolar sum over the spin density: 2 s on 4 vCPUs (Intel Xeon).", "r²SCAN single point with force-theorem magnetic anisotropy, continued from the converged state, 2 runs (5 atoms, 675 k-points, spin-polarised): 73 s (5,400-point k-mesh for the non-self-consistent bands) and 2.5 min (18,225-point k-mesh for the non-self-consistent bands) on 4 vCPUs (Intel Xeon).", "Together these used 16 vCPU-minutes."]}}